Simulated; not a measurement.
{"formula": "Na4PaNp3Se8", "space_group": "R-3m", "property": "electric field gradients and quadrupole couplings", "method": {"name": "r²SCAN+rVV10", "program": "dft", "known_error": "In our tests on 74 crystals, none a known magnet or with a U, 83 quadrupole couplings lay typically 10% from the measured ones, but small ones can be far off, and in four salts with nearly degenerate d orbitals Fe's Mössbauer splittings were mostly 1.6 to 3 times too large."}, "notes": ["The gradients are for atoms at rest. Vzz is the tensor's principal value of largest size. A coupling is the size of eQVzz/h, for the isotope's tabulated quadrupole moment Q (Stone, IAEA, INDC(NDS)-0833, 2021). A site's number counts its element's sites in the structure's order.", "Spin–orbit coupling is left out, which can move the gradients at and beside Pa and Np. In our tests it moved some heavy elements' by next to nothing, and Bi's in Bi₂Se₃ by over half.", "The gradients are those of the magnetic state, whose order, uneven filling of the orbitals or slight distortion can give a site a gradient or an asymmetry that the structure's symmetry forbids. Where it makes a site's atoms differ, the largest is given. An NQR line leaves out the hyperfine field of that order, which would split it.", "The remaining notes are on the crystal's structure and ground state.", "Few compounds of Pa have been made, so a missing competing phase is likelier than usual.", "A partly filled 5f shell has several states in r²SCAN, and a calculation can end in one that is up to 0.1 eV per atom above the lowest, with another gap and another ranking of the magnetic orders.", "The ground state's moments on protactinium and neptunium are the spins alone, without the orbital moments that spin–orbit coupling brings. The real moments on protactinium and neptunium, and their order, may be quite different, or they may vanish.", "r²SCAN+rVV10 can give a metal moments that are too large, or that the real one lacks, and can choose the wrong order."], "caution": "Some of these results are doubtful; see the notes after them.", "values": {"sites": {"Na1": {"Vzz_1e21_V_per_m2": -0.06, "asymmetry": 0.0, "Vzz_axis": "along c", "isotope": "23Na", "quadrupole_coupling_size_MHz": 0.163, "highest_NQR_line_MHz": 0.082}, "Na2": {"Vzz_1e21_V_per_m2": 0.07, "asymmetry": 0.81, "Vzz_axis": "at right angles to c", "isotope": "23Na", "quadrupole_coupling_size_MHz": 0.182, "highest_NQR_line_MHz": 0.101}, "Pa": {"Vzz_1e21_V_per_m2": null}, "Np": {"Vzz_1e21_V_per_m2": null}, "Se1": {"Vzz_1e21_V_per_m2": -0.84, "asymmetry": 0.0}, "Se2": {"Vzz_1e21_V_per_m2": 0.13, "asymmetry": 0.87}}}, "structure": {"cell": {"a": 8.37, "c": 20.739}, "sites": [["Na", "3a", 0, 0, 0], ["Na", "9e", 0.5, 0, 0], ["Pa", "3b", 0, 0, 0.5], ["Np", "9d", 0.5, 0, 0.5], ["Se", "6c", 0, 0, 0.2469], ["Se", "18h", 0.1642, 0.8358, 0.5801]], "relaxed_in": "r²SCAN+rVV10", "starting_structure": "a calculated one from the Alexandria database"}, "ground_state": {"method": "r²SCAN+rVV10", "program": "dft", "energy_above_hull_meV_per_atom": 14, "magnetic_order": "antiferromagnetic"}, "notes_on_the_results": {"notes": ["In 10²¹ V/m², Vzz comes out as −7.66 (asymmetry 0.00) at Pa and +6.87 (asymmetry 0.05) at Np. That isn't given as a value, since the f shell may be partly filled, and this calculation can't be relied on for which of its orbitals are filled.", "At Se1 and Se2, a coarser mesh of k-points may change the gradient by up to a quarter, or by 0.04 × 10²¹ V/m² where it is small.", "Where the asymmetry is near 1, Vzz's sign and axis say little.", "The remaining notes are on the crystal's structure and ground state.", "The ground state's Fermi level lies about 0.3 eV above a gap of about 0.6 eV, with 4 electrons between them for every 32 atoms. r²SCAN puts the filled 5f levels of protactinium and neptunium too high and the empty ones too low, which can close a gap.", "Spin–orbit coupling takes the ground state's density of states at the Fermi level from 0.33 to 0.44 per eV per atom."]}, "run_times": {"this_property": ["r²SCAN+rVV10 single point with electric field gradients, 2 runs (32 atoms, spin-polarised): 4.5 min (108 k-points) and 21 min (64 k-points) on 16 vCPUs (Intel Xeon)."]}}